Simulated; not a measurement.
{"material": "amorphous SiO₂/largely crystalline HfO₂ with an oxide layer of 75% Th and 25% Mo", "family": "dipole layers between amorphous silica and largely crystalline hafnia", "design": {"dopant": "Mo", "codopant": "Th", "share": 75}, "added_cations_1e14_per_cm2": {"Mo": 1.81, "Th": 5.44}, "method": "Learned potentials made this structure. NEP89 quenched the two films, and PET-MAD relaxed them, and then, with every mass set to 25 u, melted the middle of the stack at 5000 K, held it at 3200 K for 4.5 ps, cooled it to 1400 K in 9 ps and then to 100 K, and relaxed it. r²SCAN at 500 eV (PAW, Γ point, dipole correction) then relaxed it for up to 12 steps, towards 0.12 eV/Å. Atoms tagged 0 stayed where the potentials put them, and those tagged 2 moved as one body. The undoped stacks' and crystalline oxides' values were calculated beforehand in the DFT code, with the same PAW files. A threshold shift is the vacuum step of a blank, which is the same stack with a layer of HfO₂, less this stack's.", "check_against_measurements": "This method missed its check: for six elements, differences between mean shifts were 0.32 V off, where 0.25 was allowed and predicting no change gives 0.44. That supports a large change's direction, and not its size. The other quantities are unchecked. No measured shift was compared for Mo. No measured shift was compared for Th.", "limits": "There is no silicon channel, gate metal or fixed charge, and the layer was put at the interface by hand. The potentials have no explicit long-range electrostatics. PET-MAD's energies favour large dipoles more than r²SCAN's do, so it probably exaggerates differences between layers. The slab's free faces can set its gap. The melt's height is fixed by an assumed volume for each oxide, which the added thickness mostly repeats.", "note": "This is one small glass. Its step scatters from glass to glass by 0.6 to 1.2 V, depending on the layer, so only the mean of many is a prediction. A state's shares are as the DFT code divides it among the atoms, and another division would give other shares.", "zero_of_the_shifts": "The blank only adds HfO₂ to HfO₂, which should shift nothing, yet its vacuum step lies 0.26 ± 0.05 V from that of the stack with no layer, for an unknown cause. So the zero of these shifts is unsure by about that much, and those from the blank were mostly more negative than the measured ones.", "threshold_shift_of_all_cells_V": {"mean": -0.302, "standard_error": 0.068, "cells": 125, "mean_from_the_stack_with_no_layer": -0.033}, "r2SCAN": {"vacuum_step_hafnia_less_silica_eV": 0.084, "slab_gap_eV": 2.027, "highest_filled_state_shares": {"O": 0.94, "Si": 0.0, "Hf": 0.06, "Th": 0.0, "Mo": 0.0}, "lowest_empty_state_shares": {"O": 0.38, "Si": 0.01, "Hf": 0.0, "Th": 0.05, "Mo": 0.56}, "threshold_shift_V": -0.538, "largest_force_left_eV_per_angstrom": 0.676, "dopants": {"Mo": {"effective_coordination_number": 4.33, "oxygen_bond_angstrom": 1.801, "share_of_its_oxygens_on_Si": 0.22, "share_of_its_oxygens_on_Hf": 0.11}, "Th": {"effective_coordination_number": 5.56, "oxygen_bond_angstrom": 2.335, "share_of_its_oxygens_on_Si": 0.31, "share_of_its_oxygens_on_Hf": 0.48}}, "Si_O_Si_bridges": 42, "oxygens_on_one_Si": 12, "O_O_bonds": 0}, "structure_from_the_learned_potentials": {"cell_angstrom": [10.5, 10.5, 30.0], "elements": "O O Si Si Si O O O Si O O Si O O Si O Si O Si Si O O O O O Si O Si O O O O Si O Si Si O O Si O O O O Si O O O O O O Si O O Si O O O O O O Si O Si O Si Si O O O Si Si O O O O O O O Hf O O Hf O Hf O Hf Hf O Hf O Hf Hf O O Hf O O O Hf O O O O O O Hf O O Hf O O Hf O O Hf O Hf O Hf O Hf Hf Hf O Hf O Hf O O O Hf O O O O O O O O O Hf O O Hf O O Th O O O O O O Mo O Mo Th O O Th Th Th O O O O O O O Th", "tags": "11100011100110011011101000011110000000100010011110101111001111101011100022111121112122111221121122212221122111211111211112212211121212112211111211111111111111111111111111", "positions_angstrom": [[5.264, 2.466, 12.699], [9.669, 0.399, 10.827], [0.745, 5.915, 11.003], [5.177, 0.056, 6.882], [10.236, 8.836, 7.268], [8.065, 0.122, 8.581], [5.377, 4.11, 10.632], [0.434, 9.886, 13.126], [6.158, 2.95, 11.452], [1.141, 4.42, 7.662], [4.697, 5.555, 5.702], [1.079, 3.06, 11.687], [0.39, 5.352, 13.988], [2.021, 5.082, 5.297], [1.091, 3.98, 6.095], [3.036, 8.432, 11.217], [3.582, 6.955, 11.486], [6.965, 6.523, 6.845], [9.022, 9.915, 9.72], [4.686, 4.938, 9.462], [1.108, 6.277, 9.472], [5.476, 10.496, 8.445], [8.212, 6.638, 9.312], [4.266, 1.364, 6.483], [8.49, 2.088, 6.852], [3.159, 6.142, 5.827], [2.283, 10.496, 5.512], [5.27, 0.817, 9.825], [2.096, 6.242, 11.855], [1.424, 2.499, 10.206], [4.393, 6.414, 10.16], [9.384, 10.019, 6.472], [2.674, 8.983, 6.025], [4.204, 9.258, 6.603], [2.622, 1.268, 6.495], [8.585, 3.684, 6.509], [8.774, 4.814, 7.689], [2.877, 6.382, 7.414], [2.447, 1.438, 9.575], [6.706, 0.15, 6.276], [2.934, 7.616, 5.143], [1.292, 8.655, 6.857], [2.253, 0.162, 10.531], [8.154, 0.487, 7.003], [1.854, 2.555, 5.917], [8.255, 8.793, 10.666], [3.146, 4.494, 9.206], [0.065, 2.076, 12.59], [7.479, 3.752, 12.003], [9.471, 7.399, 7.075], [7.258, 5.138, 12.846], [7.084, 4.106, 5.918], [7.48, 6.441, 11.868], [10.038, 0.502, 12.414], [6.491, 1.73, 10.409], [5.884, 4.998, 13.755], [10.009, 3.853, 5.662], [5.543, 4.683, 8.065], [4.491, 6.949, 12.779], [10.004, 6.932, 11.428], [8.45, 7.184, 10.803], [8.282, 5.224, 14.105], [3.345, 9.966, 11.484], [2.164, 1.002, 8.055], [2.088, 5.421, 16.27], [2.068, 5.464, 8.478], [4.86, 10.271, 10.988], [4.019, 1.854, 9.636], [3.179, 0.029, 12.99], [8.352, 6.4, 7.708], [6.032, 5.204, 6.592], [10.206, 9.215, 8.849], [9.503, 3.264, 23.212], [1.997, 10.125, 22.593], [10.332, 0.379, 18.903], [4.857, 10.108, 20.071], [1.37, 9.926, 16.155], [5.052, 8.618, 17.767], [3.44, 8.525, 23.042], [10.364, 5.037, 21.331], [7.37, 0.452, 18.295], [3.654, 8.611, 19.271], [10.082, 8.609, 24.857], [6.022, 3.501, 21.991], [2.028, 1.53, 24.518], [3.209, 1.489, 22.855], [6.535, 1.947, 17.02], [5.126, 5.516, 22.026], [6.937, 4.823, 15.702], [4.257, 3.307, 23.008], [8.814, 1.346, 23.007], [0.856, 10.457, 20.837], [0.143, 8.621, 20.431], [6.938, 4.681, 23.752], [6.073, 10.291, 21.873], [2.431, 8.325, 14.292], [9.894, 6.959, 22.971], [7.34, 7.672, 24.783], [6.065, 6.545, 23.831], [2.38, 10.339, 19.08], [10.008, 10.1, 22.717], [1.632, 3.481, 22.718], [2.109, 8.577, 24.672], [10.24, 1.678, 21.205], [1.073, 6.733, 16.247], [0.754, 6.851, 24.432], [1.851, 6.74, 22.733], [5.072, 1.597, 21.444], [6.427, 6.587, 20.689], [2.402, 5.099, 20.825], [2.02, 4.956, 24.741], [4.06, 1.545, 19.663], [10.045, 3.254, 19.18], [4.629, 6.703, 19.68], [8.731, 1.555, 19.437], [7.042, 2.224, 23.035], [8.848, 5.168, 22.973], [6.958, 8.612, 20.422], [0.946, 3.386, 20.708], [5.368, 3.519, 16.046], [0.982, 6.787, 20.769], [3.151, 5.101, 23.033], [0.64, 3.313, 24.412], [3.141, 5.41, 17.483], [8.51, 8.468, 23.378], [10.024, 1.348, 24.7], [6.866, 9.004, 18.476], [7.562, 4.64, 20.996], [8.721, 4.947, 16.8], [7.507, 10.262, 23.376], [3.698, 4.962, 19.303], [10.044, 5.139, 24.753], [8.544, 0.459, 13.214], [5.524, 8.316, 22.594], [7.602, 6.862, 22.374], [2.922, 8.248, 21.149], [4.07, 6.692, 24.093], [4.436, 10.449, 23.28], [7.78, 0.823, 20.986], [2.348, 1.593, 21.023], [8.679, 4.922, 18.825], [8.558, 8.462, 17.637], [6.434, 8.87, 13.786], [0.816, 10.198, 24.306], [7.03, 0.201, 15.738], [9.0, 8.65, 14.868], [9.854, 3.569, 15.01], [7.543, 3.003, 18.423], [1.99, 7.391, 18.974], [4.118, 9.841, 15.48], [10.154, 6.313, 19.1], [7.239, 6.294, 18.919], [10.179, 1.814, 16.289], [2.586, 10.221, 14.792], [3.13, 5.54, 14.969], [7.747, 9.807, 14.418], [4.622, 7.44, 14.913], [4.911, 3.532, 19.922], [2.552, 1.552, 15.156], [3.935, 3.43, 14.165], [1.417, 1.657, 17.418], [0.434, 7.404, 13.989], [4.718, 1.531, 17.801], [2.351, 3.326, 12.622], [0.257, 4.417, 11.296], [7.741, 2.857, 15.522], [6.17, 6.598, 16.045], [1.355, 3.952, 16.244], [2.35, 3.076, 19.049], [0.132, 8.306, 17.968]]}, "structure_after_r2SCAN": {"cell_angstrom": [10.5, 10.5, 30.0], "elements": "O O Si Si Si O O O Si O O Si O O Si O Si O Si Si O O O O O Si O Si O O O O Si O Si Si O O Si O O O O Si O O O O O O Si O O Si O O O O O O Si O Si O Si Si O O O Si Si O O O O O O O Hf O O Hf O Hf O Hf Hf O Hf O Hf Hf O O Hf O O O Hf O O O O O O Hf O O Hf O O Hf O O Hf O Hf O Hf O Hf Hf Hf O Hf O Hf O O O Hf O O O O O O O O O Hf O O Hf O O Th O O O O O O Mo O Mo Th O O Th Th Th O O O O O O O Th", "tags": "11100011100110011011101000011110000000100010011110101111001111101011100022111121112122111221121122212221122111211111211112212211121212112211111211111111111111111111111111", "positions_angstrom": [[5.381, 2.571, 12.71], [9.707, 0.559, 10.667], [0.81, 5.95, 10.992], [5.177, 0.056, 6.882], [10.236, 8.836, 7.268], [8.065, 0.122, 8.581], [5.417, 4.209, 10.651], [0.505, 9.766, 12.699], [6.248, 3.061, 11.452], [1.141, 4.42, 7.662], [4.697, 5.555, 5.702], [1.313, 3.125, 11.653], [0.573, 5.572, 13.737], [2.021, 5.082, 5.297], [1.091, 3.98, 6.095], [3.142, 8.527, 11.202], [3.711, 7.045, 11.4], [6.965, 6.523, 6.845], [9.047, 9.953, 9.705], [4.709, 4.989, 9.456], [1.09, 6.287, 9.434], [5.476, 10.496, 8.445], [8.214, 6.687, 9.304], [4.266, 1.364, 6.483], [8.49, 2.088, 6.852], [3.159, 6.142, 5.827], [2.283, 10.496, 5.512], [5.36, 0.903, 9.797], [2.208, 6.346, 11.743], [1.579, 2.602, 10.147], [4.454, 6.514, 10.031], [9.384, 10.019, 6.472], [2.674, 8.983, 6.025], [4.204, 9.258, 6.603], [2.622, 1.268, 6.495], [8.585, 3.684, 6.509], [8.774, 4.814, 7.689], [2.877, 6.382, 7.414], [2.544, 1.499, 9.527], [6.706, 0.15, 6.276], [2.934, 7.616, 5.143], [1.292, 8.655, 6.857], [2.336, 0.233, 10.48], [8.154, 0.487, 7.003], [1.854, 2.555, 5.917], [8.33, 8.844, 10.684], [3.163, 4.545, 9.235], [0.324, 2.067, 12.483], [7.543, 3.879, 12.046], [9.471, 7.399, 7.075], [7.352, 5.252, 12.942], [7.084, 4.106, 5.918], [7.522, 6.507, 11.877], [10.202, 0.55, 12.212], [6.561, 1.855, 10.369], [6.024, 5.133, 13.902], [10.009, 3.853, 5.662], [5.543, 4.683, 8.065], [4.681, 7.001, 12.635], [10.051, 6.944, 11.37], [8.495, 7.224, 10.803], [8.448, 5.407, 14.113], [3.427, 10.063, 11.441], [2.164, 1.002, 8.055], [2.27, 5.558, 16.051], [2.068, 5.464, 8.478], [4.947, 10.392, 10.988], [4.109, 1.924, 9.538], [3.192, 0.205, 12.902], [8.352, 6.4, 7.708], [6.032, 5.204, 6.592], [10.206, 9.215, 8.849], [9.938, 3.162, 22.868], [2.432, 10.023, 22.249], [10.73, 0.232, 18.554], [5.43, 9.933, 19.587], [1.959, 10.062, 16.125], [5.2, 8.514, 17.3], [3.875, 8.423, 22.698], [10.813, 4.912, 20.93], [7.768, 0.488, 17.993], [3.948, 8.448, 18.924], [10.517, 8.507, 24.513], [6.425, 3.389, 21.618], [2.463, 1.428, 24.174], [3.644, 1.386, 22.511], [6.905, 2.078, 16.834], [5.577, 5.426, 21.652], [7.343, 5.095, 16.001], [4.692, 3.205, 22.664], [9.25, 1.244, 22.663], [1.287, 10.384, 20.525], [0.548, 8.568, 20.19], [7.374, 4.579, 23.408], [6.489, 10.17, 21.577], [2.844, 8.526, 14.24], [10.329, 6.857, 22.627], [7.776, 7.57, 24.439], [6.5, 6.443, 23.488], [2.882, 10.312, 18.97], [10.443, 9.998, 22.373], [2.068, 3.379, 22.374], [2.544, 8.474, 24.328], [10.638, 1.603, 20.866], [1.258, 6.853, 16.043], [1.19, 6.749, 24.088], [2.286, 6.638, 22.389], [5.432, 1.399, 21.098], [6.845, 6.382, 20.216], [2.866, 5.015, 20.405], [2.456, 4.854, 24.397], [4.438, 1.336, 19.308], [10.628, 3.064, 18.758], [5.004, 6.584, 19.299], [9.159, 1.406, 19.153], [7.471, 2.096, 22.596], [9.283, 5.066, 22.629], [7.333, 8.287, 19.883], [1.465, 3.299, 20.374], [5.74, 3.906, 16.434], [1.392, 6.73, 20.422], [3.587, 4.999, 22.689], [1.075, 3.211, 24.068], [3.271, 5.442, 17.296], [8.946, 8.366, 23.034], [10.459, 1.246, 24.356], [6.942, 9.159, 18.138], [8.088, 4.516, 20.693], [9.303, 4.885, 16.651], [7.943, 10.16, 23.032], [4.2, 4.762, 18.895], [10.479, 5.037, 24.409], [8.788, 0.599, 13.115], [5.96, 8.214, 22.251], [8.014, 6.766, 21.984], [3.372, 8.113, 20.819], [4.505, 6.59, 23.749], [4.871, 10.347, 22.936], [8.216, 0.572, 20.649], [2.739, 1.576, 20.731], [9.188, 4.736, 18.693], [8.658, 8.421, 17.481], [6.949, 8.852, 13.643], [1.251, 10.096, 23.962], [7.304, 0.309, 15.568], [9.514, 8.893, 14.911], [10.04, 3.714, 14.669], [8.081, 2.934, 18.254], [2.239, 7.458, 18.611], [4.774, 9.996, 15.158], [10.398, 6.378, 18.896], [7.38, 5.595, 18.396], [10.486, 1.841, 15.789], [3.141, 10.36, 14.756], [3.342, 5.743, 14.793], [8.146, 9.887, 14.343], [5.029, 7.544, 14.79], [5.402, 3.363, 19.637], [3.089, 1.7, 15.138], [4.188, 3.65, 14.211], [1.619, 1.801, 17.105], [0.791, 7.617, 13.78], [5.118, 1.396, 17.476], [2.54, 3.43, 12.621], [0.392, 4.433, 11.308], [7.897, 3.053, 15.327], [6.769, 6.952, 15.784], [1.607, 4.059, 15.887], [2.875, 2.973, 18.7], [0.247, 8.331, 17.729]]}, "run_times": ["melt and quench of 2 cells with the learned potential PET-MAD, 64 runs (170 atoms): 2,316 to 6,025 s each on 4 vCPUs (AMD EPYC, Intel Xeon).", "r²SCAN relaxation, 127 runs (170 atoms): 137 to 1,621 s each on 16 vCPUs (AMD EPYC, Intel Xeon).", "HSE06 single point, 4 runs (170 atoms): 528 to 2,302 s each on 16 vCPUs (AMD EPYC, Intel Xeon)."]}